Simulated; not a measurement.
{"formula": "Cs2CaBr4", "space_group": "I4/mmm", "property": "Bader charges", "method": {"name": "r²SCAN+rVV10, with Bader's analysis of the density", "program": "our DFT code", "known_error": "In our tests on over 100 crystals, our DFT code's and VASP's mean charges of an element differed by 0.01 e in the median, and by about 0.3 e at most, in perchlorates, where our DFT code's match a calculation with all the electrons."}, "notes": ["A Bader charge is not an oxidation state: in a salt it's usually smaller, and in an alloy it also counts how the atoms share the space.", "Our own script averages the atoms' charges, and gives any maximum of the density on a bond between two like atoms of a non-metal or metalloid to those atoms.", "The remaining notes are on the crystal's structure and ground state.", "The gap of a halide in r²SCAN+rVV10 is typically 25 to 35% too narrow, by our tests."], "structure": {"cell": {"a": 5.612, "c": 17.906}, "sites": [["Cs", "4e", 0, 0, 0.3584], ["Ca", "2a", 0, 0, 0], ["Br", "4c", 0, 0.5, 0], ["Br", "4e", 0, 0, 0.1605]], "relaxed_in": "r²SCAN+rVV10", "starting_structure": "a calculated one from the Materials Project"}, "values": {"mean_charges_e": {"Cs": 0.86, "Ca": 1.54, "Br": -0.82}, "mean_basin_volumes_Å3": {"Cs": 40.8, "Ca": 13.1, "Br": 43.2}}, "ground_state": {"method": "r²SCAN+rVV10", "program": "our DFT code", "energy_above_hull_meV_per_atom": 8, "magnetic_order": "none"}, "notes_on_the_results": {"notes": ["The basins leave out 5% of the cell, where the density is under 0.001 electrons per bohr³."]}, "run_times": {"this_property": ["Our DFT code, r²SCAN+rVV10 single point with Bader charges (7 atoms, 147 k-points): 19 s on 4 vCPUs (Intel Xeon)."]}}